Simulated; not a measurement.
{"formula": "TlMn3(CO3)4", "space_group": "R32", "property": "magnetic ground state among collinear orders", "method": {"name": "r²SCAN+U (U = 1.7 eV on Mn)", "program": "dft", "known_error": "On oxides and halides with a U in our tests, it told rightly whether a magnet has a net moment or is an antiferromagnet in 158 of 184, missed measured ordered moments by 0.3 μB on average, and gave an order to 10 of 11 that really have none. Its competing phases and elements may have used any of our builds. Put on one zero, their energies agreed within 0.13 meV per atom in nine of ten, but about one magnetic run in fifty ended in another state."}, "notes": ["The moments are spins alone, and a site's is that within a sphere whose radius is about 0.4 of its atom's shortest bond.", "A label such as O2 counts that element's sites, in the structure's order.", "The values with spin–orbit coupling rest on a further run, with no atom moved and the spins started along c. All the others leave it out.", "The polarisation is averaged over about 0.1 eV."], "caution": "Some of these results are doubtful; see the notes after them.", "values": {"magnetic_order": "ferromagnetic", "kind_of_order_is_decided_in_this_method": true, "net_moment_μB_per_formula_unit": 14.0, "magnetisation_T": 0.72, "site_moments_μB": {"Tl": -0.2, "Mn": 4.2, "O2": 0.03, "O3": -0.04}, "spin_polarisation_at_fermi_level_percent": 96, "whole_band_gap_of_the_insulating_spin_eV": 4.08, "with_spin_orbit": {"sizes_of_spin_moments_μB": {"Tl": 0.2, "Mn": 4.2}, "net_spin_moment_μB_per_formula_unit": 14.0}, "without_it_on_the_same_k_points": {"sizes_of_spin_moments_μB": {"Tl": 0.2, "Mn": 4.2}, "net_spin_moment_μB_per_formula_unit": 14.0}, "list_of_orders": [{"order": "parallel spins", "energy_meV_per_magnetic_atom": 0}, {"order": "spins opposed in all of the Mn–Mn pairs at 3.48 Å, all at 4.43 Å and none at 4.95 Å", "energy_meV_per_magnetic_atom": 5.3}, {"order": "spins opposed in 1/6 of the Mn–Mn pairs at 3.48 Å, 1/6 at 4.43 Å and 1/3 at 4.95 Å", "energy_meV_per_magnetic_atom": 6.0}, {"order": "spins opposed in 2/3 of the Mn–Mn pairs at 3.48 Å, none at 4.43 Å and 2/3 at 4.95 Å", "energy_meV_per_magnetic_atom": 13.2}]}, "structure": {"cell": {"a": 9.811, "c": 8.17}, "sites": [["Tl", "3a", 0, 0, 0], ["Mn", "9d", 0.539, 0, 0], ["C", "3b", 0, 0, 0.5], ["C", "9e", 0.4594, 0, 0.5], ["O", "9e", 0.5906, 0, 0.5], ["O", "9e", 0.8687, 0, 0.5], ["O", "18f", 0.0039, 0.2076, 0.1862]], "relaxed_in": "r²SCAN+U (U = 1.7 eV on Mn)", "starting_structure": "a calculated one from the Alexandria database"}, "ground_state": {"method": "r²SCAN+U", "program": "dft", "energy_above_hull_meV_per_atom": 36}, "notes_on_the_results": {"notes": ["By their coarse meshes of k-points, the list's energies can be several meV off.", "This is the lowest state found from ten collinear starts. The list's distances and energies, per Mn, are from rougher runs with fewer k-points, on the structure relaxed from parallel spins. With the full k-points, and relaxed only where that promised a gain, the best other state lies 5.0 meV per Mn higher. The gap depends on the magnetic order: on the k-points of the final runs in r²SCAN+U, an order with opposed spins at +5.0 meV per Mn has a gap of about 0.4 eV, where the given order has none. The list leaves out further states, from +13.5 up.", "The electrons with a U may settle in several states, and this is the lowest that a search found in this cell.", "It is a half-metal, with its gap in the minority spin.", "The crystal comes out as a metal with its U, which suits insulators: a U favours moments, and an order of charges or orbitals that would open a gap can be missed."]}}